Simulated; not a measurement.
{"formula": "LiPd2AgH2", "space_group": "Cmmm", "property": "plasma frequency and Fermi velocity", "method": {"name": "r²SCAN", "program": "The DFT code and BoltzTraP2 26.3.1", "known_error": "In our tests on 28 metals, its plasma frequencies missed the measured ones by 13% in the median and were mostly too high, most of all in the magnets Fe and FeSn, at 1.7 and 2.6 times the measured."}, "notes": ["BoltzTraP2 interpolated the bands from 501 irreducible k-points. The sums over the Fermi surface are at 300 K, without spin–orbit coupling. The plasma frequency is Drude's, unscreened. All electrons are taken to have one mean free path λ, which isn't calculated. Correlations that make electrons heavier are left out."], "values": {"plasma_frequency_eV": 5.77, "rms_fermi_velocity_1e5_m_per_s": 9.73, "resistivity_times_mean_free_path_1e-16_ohm_m2": 14.8, "lowest_plasma_frequency_eV": 5.26, "highest_plasma_frequency_eV": 6.18, "resistivity_times_mean_free_path_along_best_axis_1e-16_ohm_m2": 13.0, "resistivity_times_mean_free_path_along_worst_axis_1e-16_ohm_m2": 18.2}, "structure": {"cell": {"a": 5.541, "b": 8.538, "c": 2.791}, "sites": [["Li", "2a", 0, 0, 0], ["Pd", "4f", 0.25, 0.25, 0.5], ["Ag", "2b", 0.5, 0, 0], ["H", "4i", 0, 0.2373, 0]], "relaxed_in": "r²SCAN", "starting_structure": "a calculated one, made by putting other elements into a structure from the Materials Project or the Crystallography Open Database and relaxing it with the learned potential PET-OMat"}, "ground_state": {"method": "r²SCAN", "program": "dft", "energy_above_hull_meV_per_atom": 42, "magnetic_order": "none"}, "notes_on_the_results": {"notes": ["The plasma frequency is 6.18 eV along c, 5.83 along b and 5.26 along a, with a root mean square of 5.77. On their own k-mesh, these sums have 0.15 states per eV and atom at the Fermi level.", "The resistivity times λ is 13.0 × 10⁻¹⁶ Ω m² along c, 14.2 along b and 18.2 along a, with a harmonic mean of 14.8."]}, "run_times": {"this_property": ["r²SCAN single point with band energies, 2 runs (6 atoms, 672 k-points): 13 s (bands at 180 k-points) and 24 s (bands at 320 k-points) on 4 vCPUs (Intel Xeon).", "r²SCAN single point with band energies (6 atoms, 672 k-points, bands at 501 k-points): 9 s on 16 vCPUs (Intel Xeon).", "BoltzTraP2, band interpolation and Boltzmann transport, 2 runs (6 atoms, 4 bands): 17 s (501 irreducible k-points) and 23 s (180 irreducible k-points) on 4 vCPUs (Intel Xeon).", "Together these used 7.5 vCPU-minutes."]}}